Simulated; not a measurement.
{"formula": "Ba4AgAuO6", "space_group": "Cmcm", "property": "point defect", "of": {"defect": "Pm on Ag's site"}, "method": {"name": "HSE06 supercell at one k-point, with the atoms held where r²SCAN left them after a search in PBEsol, and corrected for its size, with the 4f electrons of Pm held in the core, as many as Pm³⁺ has", "program": "VASP 6.6.1, with our DFT code for the band gap and the permittivities, and pydefect 0.10.1 for the correction", "known_error": "This sort of defect wasn't checked systematically, but donors' levels deeper than 0.1 eV were 0.3 eV from measured ones on average, and anion vacancies' 0.5 eV; any level at which the 4f shell of Pm gains or loses an electron is missing, and so is any charge that needs one."}, "notes": ["Charges from +2 to 0 were calculated, in a supercell of 72 atoms whose images lie 10.9 Å apart. There, at one mean-value k-point, away from Γ, VASP relaxed twelve defect structures with PBEsol, and then, with r²SCAN, the best at each charge that the defect held. A relaxation stops, often at its first step in the second functional, once it is predicted to gain under 4 meV more in the first or 8 meV in the second, and that gain is counted. One that runs out of steps may have up to 50 meV left. The size correction (after Kumagai and Oba) uses a static permittivity of 12 to 20 by axis.", "VASP then ran HSE06 on four of the defect's structures and on the perfect cell, with the atoms held. Those are the states that were stable in r²SCAN or might become so, and the hybrid hasn't tested any other charge. The valence-band top is the perfect cell's highest level, moved by r²SCAN's step from its k-point to the true top, and the gap of 3.1 eV is HSE06's by our DFT code. These values leave out spin–orbit coupling, which hardly changes the ground state's gap.", "Only the nearest neighbours are listed, so longer bonds may be left out.", "The remaining notes are on the crystal's structure and ground state.", "r²SCAN puts Cu's and Ag's filled d levels too high, so such a compound's gap is typically 0.8 to 1.5 eV too narrow, and can close."], "caution": "Some of these results are doubtful; see the notes after them.", "structure": {"cell": {"a": 13.258, "b": 5.807, "c": 11.431}, "sites": [["Ag", "4c", 0, 0.4052, 0.25], ["Ba", "8e", 0.3536, 0, 0], ["Ba", "8g", 0.1457, 0.9338, 0.25], ["Au", "4a", 0, 0, 0], ["O", "8e", 0.1538, 0, 0], ["O", "8f", 0, 0.27, 0.6089], ["O", "8g", 0.1598, 0.4022, 0.25]], "relaxed_in": "r²SCAN", "starting_structure": "a measured one from the Crystallography Open Database"}, "values": {"host_band_gap_eV": 3.06, "stable_charges": [2, 0], "further_charges_may_be_stable": true, "transition_levels": [{"charges": "+2/0", "above_valence_band_eV": 1.87, "below_conduction_band_eV": 1.2}]}, "ground_state": {"method": "r²SCAN", "program": "our DFT code", "energy_above_hull_meV_per_atom": 0, "magnetic_order": "none"}, "notes_on_the_results": {"notes": ["As the Fermi level rises through the gap, the defect's charge goes from +2 to 0. (+2/0) lies 1.87 eV above the valence-band top and 1.20 eV below the conduction-band bottom. It takes more than one electron at once, but there the charge +1 lies 0.02 eV higher, so near that a negative U isn't shown. No negative state was found to be stable in the gap.", "Counting from the valence-band top, the study from r²SCAN's energies, in the same gap, has (+2/+1) at 1.69 eV; (+1/0) unsettled at 2.22 eV. That study's energy at a charge of +1 isn't plain r²SCAN's, whose self-interaction tends to spread a carrier. The trapped electron's energy is taken from its orbital, as calculated in the same structure without that carrier. Not all of that study's levels are settled.", "At a charge of +2, it has 4 O at 2.17 to 2.20 Å, where Ag had 4 O at 2.12 to 2.48 Å, and lies 0.3 Å off the site. At a charge of 0, it has 4 O at 2.14 to 2.21 Å, where Ag had 4 O at 2.12 to 2.48 Å, and lies 0.3 Å off the site.", "At a charge of +1, HSE06 leaves a force of 0.8 eV/Å, net of any in the perfect cell, on an atom of a localised state that misses being stable by 0.02 eV, so that state might gain up to some tenths of an eV by relaxing. With self-interaction taken out, the study in r²SCAN traps an electron 1.37 eV from the conduction-band bottom, at a charge of +1. Methods can differ by half an eV or more on such a carrier, even on one structure.", "The 4f electrons of Pm are held in the core, so any band edge, level or trapping that they would bring is left out. No run was made at a negative charge, since the search stops where PBEsol shows no level of the defect's own for more electrons, so such a state isn't ruled out.", "HSE06 often makes so wide a gap too narrow, by a few tenths of an eV or, in the widest, by over 2 eV, so levels may lie further from one edge or both than is given, and one just inside the true gap may be missed."]}, "run_times": {"this_property": ["Our DFT code, r²SCAN single point (24 atoms, 24 k-points): 23 s on 4 vCPUs (AMD EPYC).", "Our DFT code, HSE06 single point with band energies (24 atoms, 24 k-points, bands at 5 k-points): 4.9 min on 16 vCPUs (AMD EPYC).", "Our DFT code, r²SCAN single point with band energies (24 atoms, 75 k-points, bands at 4 k-points): 11 s on 16 vCPUs (AMD EPYC).", "Our DFT code, r²SCAN DFPT Γ-point phonons, permittivity and Born charges with their ground state (24 atoms, 40 k-points, further k-points of its own for the field's response): 8.4 min on 16 vCPUs (Intel Xeon).", "pydefect, finite-size charge corrections, 23 runs: 2 to 7 s each on 4 vCPUs (AMD EPYC), summing to 72 s.", "Its runs, timed or not, include those on the perfect crystal, and the semilocal search for the defect's structures."]}}